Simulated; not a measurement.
{"formula": "BaLaRh", "space_group": "R-3m", "property": "orbital make-up of the electronic states", "method": {"name": "r²SCAN+rVV10, with Löwdin's projections of the states", "program": "our DFT code", "known_error": "In our tests on 61 crystals, our DFT code and VASP agreed within 0.05 eV on a centre and 1 point on a share nine times in ten, but another choice of orbitals often changes a share by 10 to 60% of itself, and typically moves a centre by 0.1 eV, or by 0.3 for an early metal's d and 0.7 for a metal's p."}, "notes": ["Our DFT code projects the states on free atoms' orbitals, made orthogonal by Löwdin's method, and our own script averages over energy, so counts and shares are approximate.", "A shell's centre is the mean energy of the middle 80% of its filled states, over all its element's atoms, and its marks are the means around their 10% and 90% points. Its count includes its share of the bonds, so a formally empty shell has one too.", "Energies are from the Fermi level, and states are counted down to −12 eV, or −17 for Ba 5p and La 5d. A shell may have gaps between its marks, so its centre is a mean and needn't be a level. Weight in a distant band can pull a mark far out, and the centre too.", "Densities of states are of both spins, and are converged to about 5%, except beside narrow peaks and in dips. Those at the Fermi level are averaged over about 0.1 eV, so beside a steep edge they take in its tail.", "The rest of the states lies in shells that aren't named, such as most elements' outer s, or in no orbital, as between the atoms. Most metals' empty p shells aren't projected on, so their neighbours' counts and shares take in part of that weight.", "The empty d shell of Ba is projected on for the shares, and not for the counts.", "The d shells of Ba and La are wide enough to take in part of the neighbours' states, so their weight in the filled states and at the Fermi level can be too high.", "The f shell of La is empty in the free atom, so its count is mixed in from other states, and its weight in the filled states and at the Fermi level depends much on the projection.", "These states are calculated without spin–orbit coupling, which would split Ba 5p."], "structure": {"cell": {"a": 4.255, "c": 42.236}, "sites": [["Ba", "6c", 0, 0, 0.2151], ["La", "6c", 0, 0, 0.3747], ["Rh", "6c", 0, 0, 0.0727]], "relaxed_in": "r²SCAN+rVV10", "starting_structure": "a calculated one from the Alexandria database"}, "values": {"filled_shells": {"Ba 5p": {"electrons_per_atom": 5.9, "centre_eV": -14.0, "lower_mark_eV": -14.2, "upper_mark_eV": -13.8}, "La 5d": {"electrons_per_atom": 2.1, "centre_eV": -1.91, "lower_mark_eV": -3.1, "upper_mark_eV": -0.4}, "La 4f": {"electrons_per_atom": 0.2, "centre_eV": -2.21, "lower_mark_eV": -2.9, "upper_mark_eV": -0.9}, "Rh 4d": {"electrons_per_atom": 8.6, "centre_eV": -2.39, "lower_mark_eV": -3.0, "upper_mark_eV": -2.0}}, "states_at_the_fermi_level_per_eV_per_atom": 0.51, "mean_states_per_eV_per_atom_in_ranges_from_the_fermi_level": {"−1.5 to 0 eV": 0.56, "−0.3 to 0 eV": 0.38, "0 to 0.3 eV": 0.73, "0 to 1.5 eV": 1.17}, "shares_at_the_fermi_level_percent": {"La 5d": 38, "Ba 5d": 29, "Rh 4d": 6, "La 4f": 3, "the rest": 25}, "states_at_the_fermi_level_per_eV_per_atom_of_its_element": {"Ba 5d": 0.44, "La 5d": 0.57, "La 4f": 0.044, "Rh 4d": 0.084}}, "ground_state": {"method": "r²SCAN+rVV10", "program": "our DFT code", "energy_above_hull_meV_per_atom": 129, "magnetic_order": "none"}, "notes_on_the_results": {"notes": ["Within 1.5 eV of the Fermi level the density of states, per eV and atom and averaged over about 0.1 eV, is highest (2.02) at the upper end of that range. Within 1.5 eV of the Fermi level it is lowest (0.35) at −0.15 eV."]}, "run_times": {"this_property": ["Our DFT code, r²SCAN+rVV10 single point with density of states, 2 runs (6 atoms, 10×10×10 k-mesh, 18×18×18 k-mesh for the density of states): 40 to 47 s each on 16 vCPUs (AMD EPYC).", "Of these, the runs added for the analysis of the shells (methods run: r²SCAN+rVV10) used 11 vCPU-minutes.", "Of these, the runs added for the analysis of the Fermi level (methods run: r²SCAN+rVV10) used 13 vCPU-minutes.", "A calculation may also rest on runs that weren't added for it."]}}